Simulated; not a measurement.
{"formula": "Ca8MgPt2", "space_group": "C2/m", "property": "optical response and colour of a metal", "method": {"name": "r²SCAN", "program": "dft", "known_error": "In our tests on 21 metals, its reflectance near 633 nm missed the measured one by 4 percentage points in the median, but by 19 to 28 in copper, TiN and AuAl₂, and in an earlier test by 38 in VN."}, "notes": ["The spectrum is that of independent particles, without local fields or spin–orbit coupling. The free electrons' damping isn't calculated, but taken as 0.1 eV. The transitions between bands are smeared by 0.1 eV, and their lifetimes, which would smooth peaks and dips, are left out.", "A reflectance is a flat surface's at normal incidence, and the colour is that of its mirror reflection in daylight. They and ε are means over polarisations. The film is free-standing and has that mean ε, and the sunlight is AM1.5G. The sphere is far smaller than the wavelength, and a value for a range is a mean over photon energy.", "The lowest plasmon is taken as the first energy at which ε₁ rises through zero with an ε₂ under 2, or under 5 if that zero is sharp. The strongest peak of energy loss can lie far higher. Over 8 eV ε₁ often grazes zero, so the plasmon can be many eV wide, and another zero could have counted. Its energy hasn't been tested against measurement."], "structure": {"cell": {"a": 9.195, "b": 13.534, "c": 5.8, "beta": 102.24}, "sites": [["Ca", "4g", 0, 0.2532, 0], ["Ca", "4i", 0.387, 0, 0.2133], ["Ca", "8j", 0.1954, 0.1358, 0.5812], ["Mg", "2a", 0, 0, 0], ["Pt", "4h", 0, 0.3158, 0.5]], "relaxed_in": "r²SCAN", "starting_structure": "a calculated one from the Alexandria database"}, "values": {"unscreened_plasma_energy_of_free_electrons_eV": 2.68, "least_unscreened_plasma_energy_over_polarisations_eV": 2.54, "polarisation_of_plasmon_and_onset": "in the direction in which the crystal conducts best", "lowest_plasmon_eV": 9.36, "interband_onset_eV": null, "reflectance_percent": {"450 nm": 54, "550 nm": 66, "633 nm": 67, "650 nm": 68}, "permittivity_at_633_nm": {"ε1": -8.5, "ε2": 7.8}, "interband_ε2": {"0.5 eV": 72, "0.75 eV": 51, "1 eV": 34, "1.25 eV": 20, "1.5 eV": 14, "2 eV": 7.5, "3 eV": 3.1, "5 eV": 3.4}, "plasmonic_quality_−ε1/ε2_at_633_nm": 1.1, "colour_CIELAB": {"L*": 85, "a*": -3, "b*": 11, "C*": 11}, "sunlight_absorbed_by_an_opaque_piece_percent": 33, "daylight_through_a_10_nm_film_percent": 51, "width_of_hyperbolic_range_eV": 0.0, "absorption_of_a_small_sphere_in_water_um2_per_um3": {"400 to 700 nm": 52, "700 to 1350 nm": 6.1}, "mean_interband_ε2_from_800_to_2500_nm": 35}, "ground_state": {"method": "r²SCAN", "program": "dft", "energy_above_hull_meV_per_atom": 42, "magnetic_order": "none"}, "notes_on_the_results": {"notes": ["The free electrons' plasma energy is 2.68 eV (2.9 at 31° from a, 2.6 along b and 2.5 at 43° from c). The plasmon is given for light polarised in the direction in which the crystal conducts best. That polarisation's ε₁ first rises through zero at 4.27 eV, but with an ε₂ of 3.7 that is too damped to count as a plasmon. With such a loss a zero counts only if its width is under a fifth of its energy, and this one's width is more than that energy. The lowest zero that is sharp, or has little loss, is the plasmon at 9.36 eV.", "Up to 8 eV, the mean ε₂ of the transitions between bands has a local peak of 3.8 at 5.4 eV. For light polarised in the direction in which the crystal conducts best, the ε₂ of the transitions between bands is already over 1 at 0.3 eV, the lowest energy that is looked at, so no onset is given. A clear window, in which it stays under 1 just above the plasmon, is looked for only where the plasmon lies under 5 eV.", "At 633 nm, depending on the polarisation, the reflectance runs from 65 to 70%, a contrast of 6 points by the unrounded values.", "Between 0.5 and 5 eV, a small sphere of it in water absorbs with its most prominent peak at 2.78 eV, where its cross-section for each volume is 91 μm² per μm³ and ε is −2.9 + 3.1i for the polarisation that absorbs most. The sphere's plasmon needs ε₁ near −3.5 and a small ε₂.", "From 4.22 eV to 5.35 eV, ε₁ is negative for one polarisation and positive for another, and that is the widest of several such stretches. But to count as hyperbolic it has to be larger in size than ε₂ in both, and no such range is 0.05 eV wide. Within that stretch it comes nearest at 5.24 eV, where ε is −0.59 + 3.7i along b and 0.67 + 3.9i at 48° from c."]}, "run_times": {"this_property": ["r²SCAN single point with independent-particle optics (11 atoms, 200 k-points, 100-point k-mesh for the optics, 211 bands, k·p interpolation between the k-points): 71 s on 16 vCPUs (AMD EPYC)."]}}